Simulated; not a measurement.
{"formula": "Rb4MnBr7", "space_group": "C2/m", "property": "effective masses", "method": {"name": "r²SCAN+U+rVV10 without spin–orbit coupling or phonons, as the bare bands' conductivity masses, averaged over each edge's carriers at 300 K", "program": "The DFT code and BoltzTraP2 26.3.1"}, "notes": ["A carrier's mass is the harmonic mean over directions.", "The distance to the next band is the least at one k-point, among the states within 0.1 eV of the edge.", "The masses are averaged over magnetic domains.", "The moments are held in their order, which a real crystal may have lost at 300 K. Another order, even of nearly the same energy, can halve or double a heavy mass.", "These masses can depend strongly on the U, and with the same U two codes differed by a quarter in one of our tests. Real carriers in such a crystal may hop as small polarons, which are left out.", "The remaining notes are on the crystal's structure and ground state.", "In our tests on five chlorides and bromides, the gap in r²SCAN with a U was up to 1.5 eV too narrow.", "r²SCAN+U+rVV10 can choose the wrong magnetic order, or give one to a crystal that really has none."], "caution": "Some of these results are doubtful; see the notes after them.", "values": {"electron_mass_mₑ": 7.6, "electron_masses_by_direction_mₑ": {"along a": 3.4, "along b": 15, "normal to the ab plane": 27}, "electron_density_of_states_mass_mₑ": 5.4, "effective_density_of_conduction_states_at_300_K_per_cm3": 3.1e+20, "distance_to_the_next_conduction_band_of_its_spin_eV": 2.8, "hole_mass_mₑ": 5.3, "hole_masses_by_direction_mₑ": {"at 14° from the normal to the bc plane": 2.1, "along b": 20, "at 14° from c": 24}, "hole_density_of_states_mass_mₑ": 9.3, "effective_density_of_valence_states_at_300_K_per_cm3": 7.1e+20, "distance_to_the_next_valence_band_of_its_spin_eV": 0.0}, "structure": {"cell": {"a": 16.625, "b": 5.481, "c": 11.136, "beta": 121.71}, "sites": [["Rb", "4i", 0.2783, 0, 0.6888], ["Rb", "4i", 0.4259, 0, 0.2313], ["Mn", "2a", 0, 0, 0], ["Br", "2b", 0, 0.5, 0], ["Br", "4i", 0.0697, 0, 0.2579], ["Br", "4i", 0.1636, 0, 0.0322], ["Br", "4i", 0.3585, 0, 0.4626]], "relaxed_in": "r²SCAN+U+rVV10 (U = 1.7 eV on Mn)", "starting_structure": "a calculated one from the Alexandria database"}, "ground_state": {"method": "r²SCAN+U+rVV10", "program": "dft", "energy_above_hull_meV_per_atom": 51, "magnetic_order": "antiferromagnetic"}, "notes_on_the_results": {"notes": ["The gap of these bands, 0.60 eV, is well under HSE06's, 1.31, so their edges may be other states than the real ones, or have other shapes.", "The magnetic cell is twice as large as the crystal's primitive cell. That folds the bands, so the next band can be the same one, brought from another wavevector."], "on_the_method": {"known_error": "We have no test on magnets or on bands as narrow as its electrons' and holes', whose masses depend strongly on the functional and the U, and whose real carriers often hop as small polarons."}}, "run_times": {"this_property": ["r²SCAN+U+rVV10 single point with band energies, 6 runs (24 atoms, 60 k-points, spin-polarised): from 44 s (bands at 1 k-point) to 4.1 min (bands at 320 k-points) on 16 vCPUs, summing to 12 min.", "BoltzTraP2, band interpolation and Boltzmann transport (24 atoms, 28 bands, 564 irreducible k-points): 10 s on 4 vCPUs (AMD EPYC).", "Together these used 3.3 vCPU-hours."]}}